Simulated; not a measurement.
{"formula": "SiC", "space_group": "P6_3mc", "property": "shifts of the vibrations at Γ with pressure", "method": {"name": "harmonic modes at Γ, from force constants by perturbation theory in r²SCAN, in cells with 2% less and more volume, with the shape and atoms relaxed", "program": "The DFT code, with our own scripts for the modes and their slopes", "known_error": "In our tests on 14 insulators without moments, half of 62 measured slopes, all under 10 cm⁻¹ per GPa, were met within 0.4, and nine in ten within 1.1."}, "notes": ["A Grüneisen parameter is −d ln ν/d ln V, and a slope is that times the frequency over the bulk modulus, both at zero pressure and 0 K.", "In our tests, two codes' Grüneisen parameters differed by up to 0.15 for lines above 170 cm⁻¹, and mostly by up to 0.4 for those from 90 to 150, and none under 90 was compared. For a line near 90 cm⁻¹ that pressure softens fast, they were −5.9 and −4.4.", "Polar modes are taken at their transverse frequencies.", "The remaining notes are on the crystal's structure and ground state.", "The gap in r²SCAN is typically 20 to 30% too narrow, by our tests."], "caution": "The crystal's structure or ground state is in some doubt; see the notes after the results.", "structure": {"cell": {"a": 3.079, "c": 20.137}, "sites": [["Si", "2a", 0, 0, 0], ["Si", "2b", "1/3", "2/3", 0.1249], ["Si", "2b", "1/3", "2/3", 0.3751], ["Si", "2b", "1/3", "2/3", 0.75], ["C", "2a", 0, 0, 0.0938], ["C", "2b", "1/3", "2/3", 0.2186], ["C", "2b", "1/3", "2/3", 0.4688], ["C", "2b", "1/3", "2/3", 0.844]], "relaxed_in": "r²SCAN", "starting_structure": "a measured one from the Crystallography Open Database"}, "values": {"highest_mode_slope_cm-1_per_GPa": 4.5, "highest_mode_gruneisen_parameter": 1.07, "least_gruneisen_parameter_of_modes_from_50_cm-1": -0.04, "modes": [{"frequency_cm-1": 115, "symmetry": "E2", "allowed_in": "Raman", "gruneisen_parameter": 0.2, "slope_cm-1_per_GPa": 0.1, "kinetic_energy_and_motion": "Si 71%, C 29%"}, {"frequency_cm-1": 118, "symmetry": "E2", "allowed_in": "Raman", "gruneisen_parameter": 0.3, "slope_cm-1_per_GPa": 0.1, "kinetic_energy_and_motion": "Si 71%, C 29%"}, {"frequency_cm-1": 202, "symmetry": "E1", "allowed_in": "Raman and infrared", "gruneisen_parameter": 0.09, "slope_cm-1_per_GPa": 0.1, "kinetic_energy_and_motion": "Si 73%, C 27%"}, {"frequency_cm-1": 206, "symmetry": "E1", "allowed_in": "Raman and infrared", "gruneisen_parameter": 0.14, "slope_cm-1_per_GPa": 0.1, "kinetic_energy_and_motion": "Si 73%, C 27%"}, {"frequency_cm-1": 217, "symmetry": "B1", "allowed_in": "neither Raman nor infrared", "gruneisen_parameter": 1.11, "slope_cm-1_per_GPa": 1.1, "kinetic_energy_and_motion": "Si 71%, C 29%"}, {"frequency_cm-1": 218, "symmetry": "B1", "allowed_in": "neither Raman nor infrared", "gruneisen_parameter": 1.11, "slope_cm-1_per_GPa": 1.1, "kinetic_energy_and_motion": "Si 71%, C 29%"}, {"frequency_cm-1": 253, "symmetry": "E2", "allowed_in": "Raman", "gruneisen_parameter": -0.02, "slope_cm-1_per_GPa": 0.0, "kinetic_energy_and_motion": "Si 74%, C 26%"}, {"frequency_cm-1": 257, "symmetry": "E2", "allowed_in": "Raman", "gruneisen_parameter": 0.03, "slope_cm-1_per_GPa": 0.0, "kinetic_energy_and_motion": "Si 74%, C 26%"}, {"frequency_cm-1": 272, "symmetry": "E1", "allowed_in": "Raman and infrared", "gruneisen_parameter": -0.04, "slope_cm-1_per_GPa": -0.1, "kinetic_energy_and_motion": "Si 75%, C 25%"}, {"frequency_cm-1": 407, "symmetry": "A1", "allowed_in": "Raman and infrared", "gruneisen_parameter": 1.07, "slope_cm-1_per_GPa": 1.9, "kinetic_energy_and_motion": "Si 76%, C 24%"}, {"frequency_cm-1": 412, "symmetry": "A1", "allowed_in": "Raman and infrared", "gruneisen_parameter": 1.07, "slope_cm-1_per_GPa": 1.9, "kinetic_energy_and_motion": "Si 75%, C 25%"}, {"frequency_cm-1": 552, "symmetry": "B1", "allowed_in": "neither Raman nor infrared", "gruneisen_parameter": 1.01, "slope_cm-1_per_GPa": 2.5, "kinetic_energy_and_motion": "Si 87%"}, {"frequency_cm-1": 558, "symmetry": "B1", "allowed_in": "neither Raman nor infrared", "gruneisen_parameter": 1.02, "slope_cm-1_per_GPa": 2.5, "kinetic_energy_and_motion": "Si 87%"}, {"frequency_cm-1": 618, "symmetry": "A1", "allowed_in": "Raman and infrared", "gruneisen_parameter": 0.97, "slope_cm-1_per_GPa": 2.6, "kinetic_energy_and_motion": "Si 100%"}, {"frequency_cm-1": 769, "symmetry": "E1", "allowed_in": "Raman and infrared", "gruneisen_parameter": 1.31, "slope_cm-1_per_GPa": 4.4, "kinetic_energy_and_motion": "C 74%, Si 26%; stretches Si–C"}, {"frequency_cm-1": 770, "symmetry": "E2", "allowed_in": "Raman", "gruneisen_parameter": 1.29, "slope_cm-1_per_GPa": 4.4, "kinetic_energy_and_motion": "C 74%, Si 26%; stretches Si–C"}, {"frequency_cm-1": 777, "symmetry": "E2", "allowed_in": "Raman", "gruneisen_parameter": 1.27, "slope_cm-1_per_GPa": 4.3, "kinetic_energy_and_motion": "C 75%, Si 25%; stretches Si–C"}, {"frequency_cm-1": 782, "symmetry": "E1", "allowed_in": "Raman and infrared", "gruneisen_parameter": 1.22, "slope_cm-1_per_GPa": 4.2, "kinetic_energy_and_motion": "C 73%, Si 27%; stretches Si–C"}, {"frequency_cm-1": 786, "symmetry": "E1", "allowed_in": "Raman and infrared", "gruneisen_parameter": 1.21, "slope_cm-1_per_GPa": 4.2, "kinetic_energy_and_motion": "C 73%, Si 27%; stretches Si–C"}, {"frequency_cm-1": 792, "symmetry": "A1", "allowed_in": "Raman and infrared", "gruneisen_parameter": 1.13, "slope_cm-1_per_GPa": 3.9, "kinetic_energy_and_motion": "C 70%, Si 30%; stretches Si–C"}, {"frequency_cm-1": 794, "symmetry": "E2", "allowed_in": "Raman", "gruneisen_parameter": 1.16, "slope_cm-1_per_GPa": 4.0, "kinetic_energy_and_motion": "C 71%, Si 29%; stretches Si–C"}, {"frequency_cm-1": 795, "symmetry": "E2", "allowed_in": "Raman", "gruneisen_parameter": 1.15, "slope_cm-1_per_GPa": 4.0, "kinetic_energy_and_motion": "C 71%, Si 29%; stretches Si–C"}, {"frequency_cm-1": 800, "symmetry": "E1", "allowed_in": "Raman and infrared", "gruneisen_parameter": 1.13, "slope_cm-1_per_GPa": 4.0, "kinetic_energy_and_motion": "C 70%, Si 30%; stretches Si–C"}, {"frequency_cm-1": 845, "symmetry": "A1", "allowed_in": "Raman and infrared", "gruneisen_parameter": 1.13, "slope_cm-1_per_GPa": 4.2, "kinetic_energy_and_motion": "C 100%; stretches Si–C"}, {"frequency_cm-1": 875, "symmetry": "B1", "allowed_in": "neither Raman nor infrared", "gruneisen_parameter": 1.1, "slope_cm-1_per_GPa": 4.2, "kinetic_energy_and_motion": "C 87%; stretches Si–C"}, {"frequency_cm-1": 878, "symmetry": "B1", "allowed_in": "neither Raman nor infrared", "gruneisen_parameter": 1.1, "slope_cm-1_per_GPa": 4.2, "kinetic_energy_and_motion": "C 87%; stretches Si–C"}, {"frequency_cm-1": 925, "symmetry": "A1", "allowed_in": "Raman and infrared", "gruneisen_parameter": 1.08, "slope_cm-1_per_GPa": 4.4, "kinetic_energy_and_motion": "C 75%, Si 25%; stretches Si–C"}, {"frequency_cm-1": 929, "symmetry": "A1", "allowed_in": "Raman and infrared", "gruneisen_parameter": 1.08, "slope_cm-1_per_GPa": 4.4, "kinetic_energy_and_motion": "C 76%, Si 24%; stretches Si–C"}, {"frequency_cm-1": 959, "symmetry": "B1", "allowed_in": "neither Raman nor infrared", "gruneisen_parameter": 1.08, "slope_cm-1_per_GPa": 4.5, "kinetic_energy_and_motion": "C 71%, Si 29%; stretches Si–C"}, {"frequency_cm-1": 965, "symmetry": "B1", "allowed_in": "neither Raman nor infrared", "gruneisen_parameter": 1.07, "slope_cm-1_per_GPa": 4.5, "kinetic_energy_and_motion": "C 71%, Si 29%; stretches Si–C"}], "bulk_modulus_GPa": 228, "percent_change_of_axes_for_1_percent_of_volume": {"a": 0.33, "c": 0.33}}, "measured": ["Measured on SiC (phase not stated): bulk modulus 214 GPa (ceramic, armour-grade tile, density 3.155 g/cm3, ultrasonic).", "Measured on SiC (β (cubic), F-43m): bulk modulus 224 GPa.", "Measured on SiC (phase not stated): bulk modulus 213.1 GPa (ceramic, hot-pressed, sample density 3.177 g/cm3, ultrasonic)."], "ground_state": {"method": "r²SCAN", "program": "dft", "energy_above_hull_meV_per_atom": 0, "magnetic_order": "none"}, "notes_on_the_results": {"notes": ["A separate calculation of its harmonic spectrum, by frozen waves, found no imaginary mode at its own wavevectors.", "The remaining notes are on the crystal's structure and ground state.", "One structure of this formula that might lie lower, SiC (a second form in space group R3m, with 98 atoms in its primitive cell), went uncalculated, so the energy above the hull may be too low."]}, "run_times": {"this_property": ["r²SCAN relaxation in a fixed cell, 5 runs (16 atoms, 288 k-points): from 6 s (1 step) to 11 s (4 steps) on 16 vCPUs (AMD EPYC), summing to 43 s.", "r²SCAN DFPT Γ-point phonons with their ground state, 3 runs (16 atoms, 128 k-points): 21 to 24 s each on 16 vCPUs (AMD EPYC), summing to 67 s.", "Together these used 29 vCPU-minutes."]}}